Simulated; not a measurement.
{"formula": "LiZnBO3", "space_group": "P-1", "property": "large polarons", "method": {"name": "r²SCAN, by Fröhlich's model and Feynman's solution of it, from the band masses, the Born charges and the vibrations at Γ", "program": "dft", "known_error": "In our tests on six simple semiconductors and halides, the electrons' coupling lay within 20% of the value that follows from measurements in five (listed by Devreese, arXiv:cond-mat/0004497) and was half of it in CuCl (whose measured phonon we took from memory), and holes, edges of d or f bands and compounds of Pb, Bi or Po weren't tested."}, "notes": ["Masses are in electron masses, at the polar phonons' energy from each band edge, and α is the Fröhlich coupling. The model leaves out short-range forces, which can trap a carrier whatever its α.", "Here k is in the reciprocal vectors of the cell that is given.", "The remaining notes are on the crystal's structure and ground state.", "The gap in r²SCAN is typically 20 to 30% too narrow, by our tests."], "caution": "Some of these results are doubtful; see the notes after them.", "values": {"electron_frohlich_coupling": null, "electron_polaron_binding_meV": null, "electron_polaron_mass_m_e": null, "hole_frohlich_coupling": null, "hole_polaron_binding_meV": null, "hole_polaron_mass_m_e": null, "mean_longitudinal_polar_phonon_meV": null}, "structure": {"cell": {"a": 5.06, "b": 6.006, "c": 7.989, "alpha": 103.46, "beta": 89.96, "gamma": 90.47}, "sites": [["Li", "2i", 0.1733, 0.2723, 0.1029], ["Li", "2i", 0.1774, 0.9693, 0.7738], ["Zn", "2i", 0.322, 0.1551, 0.4204], ["Zn", "2i", 0.3426, 0.4618, 0.7829], ["B", "2i", 0.1737, 0.6641, 0.4133], ["B", "2i", 0.3341, 0.8368, 0.0759], ["O", "2i", 0.0983, 0.3253, 0.5988], ["O", "2i", 0.2007, 0.9965, 0.1973], ["O", "2i", 0.2004, 0.7343, 0.9273], ["O", "2i", 0.3, 0.8345, 0.5346], ["O", "2i", 0.3064, 0.4901, 0.3045], ["O", "2i", 0.4034, 0.2128, 0.9025]], "relaxed_in": "r²SCAN", "starting_structure": "a calculated one from the Materials Cloud three-dimensional crystals database, as copied in the data set Massive Atomic Diversity"}, "ground_state": {"method": "r²SCAN", "program": "dft", "energy_above_hull_meV_per_atom": 0, "magnetic_order": "none"}, "notes_on_the_results": {"notes": ["A polar vibration is so soft that the coupling depends on small errors in the forces. The lowest polar one lies at 5i cm⁻¹, and its kinetic energy is 79% Zn and 17% O. Adding (2.5 meV)² to the square of each vibration's energy changes the coupling by more than our limit of 8%.", "ε∞ is 2.93 and ε₀ is too large to be sure of, and 1/ε∞ − 1/ε₀, as a mean over directions, is 0.337. The longitudinal polar modes that screen most lie between 3 and 168 meV. One mean stands for them only roughly. Of all this, only ε∞ counts as a value.", "Electrons, at Γ: the conductivity mass is 0.49, and α uses ⟨√m⟩² = 0.50. Summed over the polar modes, α is 7.44, and with a mean phonon of 23 meV the length √(ħ/2mω) is 18.3 Å. The polaron is bound by 203 meV, and its mass is 11. The polaron's binding and mass are unsure, since so strongly coupled a carrier may well trap itself and hop, which a large polaron's model doesn't describe. None of these numbers for the electrons counts as a value, since they rest on that soft vibration.", "Holes, at Γ: the conductivity mass is 2.7, and α uses ⟨√m⟩² = 3.6. Summed over the polar modes, α is 19.65, and with a mean phonon of 24 meV the length √(ħ/2mω) is 6.7 Å. The polaron is bound by 1040 meV, and its mass is 27000. With the band's anisotropy, the coupling is taken to add to the polaron's mass as α = 26.98 would in a round band. By direction and band, the masses run from about 1.5 to 41 or more, so one mass stands for them only roughly. The polaron's binding and mass are unsure, since so strongly coupled a carrier may well trap itself and hop, which a large polaron's model doesn't describe. None of these numbers for the holes counts as a value, since they rest on that soft vibration, and since in r²SCAN another valley at a point near k = (0.38, 0.39, 0.34), or a flat stretch of the band, lies within 0.05 eV of their edge, and the model leaves that out.", "The lowest vibration at Γ, at 5i cm⁻¹, is too near zero to tell whether the crystal would distort."]}, "run_times": {"this_property": ["r²SCAN DFPT Γ-point phonons, permittivity and Born charges with their ground state (24 atoms, 48 k-points, further k-points of its own for the field's response): 71 s on 16 vCPUs (Intel Xeon).", "r²SCAN single point with band energies, 4 runs (24 atoms, 48 k-points): from 4 s (bands at 15 k-points) to 11 s (bands at 30 k-points) on 16 vCPUs, summing to 29 s.", "Together these used 27 vCPU-minutes."]}}